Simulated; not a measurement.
{"formula": "Sr3Bi2", "space_group": "I-42d", "property": "Bader charges", "method": {"name": "r²SCAN+rVV10, with Bader's analysis of the density", "program": "our DFT code", "known_error": "In our tests on over 100 crystals, our DFT code's and VASP's mean charges of an element differed by 0.01 e in the median, and by about 0.3 e at most, in perchlorates, where our DFT code's match a calculation with all the electrons."}, "notes": ["Sites are numbered by element in the order of the structure's list, and are given only where an element's atoms differ by 0.05 e or more.", "A Bader charge is not an oxidation state: in a salt it's usually smaller, and in an alloy it also counts how the atoms share the space.", "Our own script averages the atoms' charges, and gives any maximum of the density on a bond between two like atoms of a non-metal or metalloid to those atoms.", "The values leave out spin–orbit coupling.", "The remaining notes are on the crystal's structure and ground state.", "Without spin–orbit coupling, the gap in r²SCAN+rVV10 of a compound of Pb, Bi or Po can be far wider than the real one, as it is in PbTe and Bi₂Te₃."], "caution": "The crystal's structure or ground state is in some doubt; see the notes after the results.", "structure": {"cell": {"a": 10.176, "c": 30.449}, "sites": [["Sr", "16e", 0.0673, 0.1826, 0.0663], ["Sr", "16e", 0.0719, 0.188, 0.3917], ["Sr", "16e", 0.082, 0.1596, 0.7324], ["Bi", "8c", 0, 0, 0.1642], ["Bi", "8d", 0.3794, 0.25, 0.125], ["Bi", "16e", 0.1454, 0.2417, 0.2879]], "relaxed_in": "r²SCAN+rVV10", "starting_structure": "a guess, made by putting other elements into another crystal's structure, and relaxing or resizing it with learned potentials"}, "values": {"mean_charges_e": {"Sr": 1.35, "Bi": -2.03}, "charges_of_unlike_sites_e": {"Bi1": -2.0, "Bi2": -2.05, "Bi3": -2.03}, "mean_basin_volumes_Å3": {"Sr": 23.8, "Bi": 62.4}}, "ground_state": {"method": "r²SCAN+rVV10", "program": "our DFT code", "energy_above_hull_meV_per_atom": 16, "magnetic_order": "none"}, "notes_on_the_results": {"notes": ["The remaining notes are on the crystal's structure and ground state.", "The crystal lies 16 meV per atom above another structure of this formula, one built by analogy with a form of Sr₃Pt₂, in space group R-3."]}, "run_times": {"this_property": ["Our DFT code, r²SCAN+rVV10 single point with Bader charges (40 atoms, 75 k-points): 2.1 min on 16 vCPUs (Intel Xeon)."]}}